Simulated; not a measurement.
{"formula": "Ag2NiRhO4", "space_group": "P2/m", "property": "surface energy and work function", "of": {"face": "(0 0 1)", "terminations": ["2 O, with NiRh at 1.00 Å beneath it as cut", "2 Ag, with 2 O at 2.09 Å beneath it as cut"]}, "method": {"name": "r²SCAN on a slab", "program": "dft", "known_error": "In our r²SCAN tests on four faces of Fe and Ni, work functions were 0.25 to 1.0 eV too low, and Fe's mean surface energy matched measurement; other magnets' are untested."}, "notes": ["The slab was started in the crystal's magnetic order, and no other was tried at the face.", "The surface stress is rough: in our test on one face of a metal, it went from 0.8 to 1.9 N/m with the mesh and the thickness.", "The moments are sizes, for each element's outermost atoms, however deep those lie. Each is within a sphere whose radius is about 0.4 of its atom's shortest bond, so a change in that bond at the face changes the value by that alone.", "The cut breaks 12.8 Ag–O (2.07 to 2.12 Å) bonds per nm², for the two new faces together.", "The slab's two sides differ, so its energy and stress are their means, and any pair of numbers is in the order of the terminations.", "The slab's atoms weren't shaken in DFT, so any distortion that orders the orbitals at the face may have been missed. In our tests with a U on six faces whose ions have a choice of orbitals, shaking lowered two surface energies, by 12 and 23%.", "The slab is bare and stoichiometric. A learned potential (PET-OMat) chose its cut and starting positions, from which r²SCAN relaxed it, with its middle held. A reconstruction may have been missed, and no other thickness was tried.", "The remaining notes are on the crystal's structure and ground state.", "Without a U, r²SCAN can turn an insulating oxide or halide with moments into a metal.", "r²SCAN can give a metal moments that are too large, or that the real one lacks, and can choose the wrong order."], "caution": "Some of these results are doubtful; see the notes after them.", "structure": {"cell": {"a": 5.229, "b": 2.994, "c": 6.409, "beta": 105.25}, "sites": [["Ag", "1a", 0, 0, 0], ["Ag", "1e", 0.5, 0.5, 0], ["Ni", "1f", 0, 0.5, 0.5], ["Rh", "1g", 0.5, 0, 0.5], ["O", "2m", 0.1117, 0, 0.3428], ["O", "2n", 0.3875, 0.5, 0.6661]], "relaxed_in": "r²SCAN", "starting_structure": "a guess, made by putting other elements into another crystal's structure, and relaxing or resizing it with learned potentials", "slab": {"atoms": 16, "thickness_A": 12.4, "surface_cell": {"a": 2.99, "b": 5.23, "gamma": 90.0}}}, "values": {"mean_surface_energy_J_per_m2": 1.21, "work_function_eV": [7.37, 5.0], "mean_tensile_surface_stress_averaged_over_directions_N_per_m": 2.7, "outer_atoms_move_out_from_slab_middle_A": [{"O": -0.09}, {"Ag": 0.13}], "moment_within_spheres_of_topmost_atoms_μB": [{"Ni": 0.81}, {"Ni": 1.18}], "their_moment_within_spheres_in_the_crystal_μB": [{"Ni": 1.21}, {"Ni": 1.21}]}, "ground_state": {"method": "r²SCAN", "program": "dft", "energy_above_hull_meV_per_atom": 0, "magnetic_order": "ferromagnetic"}, "notes_on_the_results": {"notes": ["In r²SCAN+U (U = 2.4 eV on Ni) the crystal is a metal. Here it's relaxed and cut without the U, which our slabs keep only for closed shells, or for magnets with a clear gap. The slab's d or f electrons may still have settled in other orbitals than the crystal's, which isn't checked directly.", "Another cut of this face gives 1.33 J/m², as the mean of its two sides."]}, "run_times": {"this_property": ["The learned potential PET-OMat, first guess at the structure, which DFT may not use (8 atoms): 8 s on 4 vCPUs (AMD EPYC).", "The learned potential PET-OMat, screening and relaxations of candidate slabs, 3 runs (at most 96 atoms): from 62 s (1 face) to 4.1 min (13 faces) on 16 vCPUs (Intel Xeon), summing to 6.5 min.", "r²SCAN relaxation in a fixed cell, 4 runs (spin-polarised, cell with vacuum): from 99 s (24 atoms, 78 k-points, 5 steps) to 6.7 min (32 atoms, 52 k-points, 17 steps) on 16 vCPUs (Intel Xeon), summing to 14 min.", "r²SCAN single point, 8 runs (spin-polarised): from 28 s (8 atoms, 1,872 k-points) to 4.9 min (40 atoms, 72 k-points, cell with vacuum) on 16 vCPUs, summing to 17 min.", "Together these used 10 vCPU-hours.", "These runs were for 4 cuts of its faces together."]}}